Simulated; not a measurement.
{"formula": "LiCaAl3N4", "space_group": "I4_1/a", "property": "Bader charges", "method": {"name": "r²SCAN, with Bader's analysis of the density", "program": "our DFT code", "known_error": "In our tests on over 100 crystals, our DFT code's and VASP's mean charges of an element differed by 0.01 e in the median, and by about 0.3 e at most, in perchlorates, where our DFT code's match a calculation with all the electrons."}, "notes": ["A Bader charge is not an oxidation state: in a salt it's usually smaller, and in an alloy it also counts how the atoms share the space.", "Our own script averages the atoms' charges, and gives any maximum of the density on a bond between two like atoms of a non-metal or metalloid to those atoms.", "The remaining notes are on the crystal's structure and ground state.", "The gap in r²SCAN is typically 20 to 30% too narrow, by our tests."], "values": {"mean_charges_e": {"Li": 0.87, "Ca": 1.51, "Al": 2.47, "N": -2.45}, "mean_basin_volumes_Å3": {"Li": 3.0, "Ca": 12.1, "Al": 3.8, "N": 18.3}}, "structure": {"origin_choice": 2, "cell": {"a": 11.144, "c": 12.831}, "sites": [["Li", "16f", 0.0154, 0.1042, 0.3158], ["Ca", "16f", 0.2327, 0.4941, 0.8157], ["Al", "16f", 0.0209, 0.0899, 0.0592], ["Al", "16f", 0.0223, 0.0854, 0.5662], ["Al", "16f", 0.0334, 0.0796, 0.8086], ["N", "16f", 0.0603, 0.4202, 0.9314], ["N", "16f", 0.0654, 0.4072, 0.6908], ["N", "16f", 0.0789, 0.4134, 0.1779], ["N", "16f", 0.0841, 0.4255, 0.4506]], "relaxed_in": "r²SCAN", "starting_structure": "a measured one from the Crystallography Open Database"}, "ground_state": {"method": "r²SCAN", "program": "our DFT code", "energy_above_hull_meV_per_atom": 11, "magnetic_order": "none"}, "run_times": {"this_property": ["Our DFT code, r²SCAN single point with Bader charges (72 atoms, 4×4×4 k-mesh): 40 s on 16 vCPUs (AMD EPYC)."]}}